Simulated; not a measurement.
{"formula": "BaIr2Ga2", "space_group": "Fddd", "property": "plasma frequency and Fermi velocity", "method": {"name": "r²SCAN", "program": "The DFT code and BoltzTraP2 26.3.1", "known_error": "In our tests on 28 metals, its plasma frequencies missed the measured ones by 13% in the median and were mostly too high, most of all in the magnets Fe and FeSn, at 1.7 and 2.6 times the measured."}, "notes": ["BoltzTraP2 interpolated the bands from 9660 irreducible k-points. The sums over the Fermi surface are at 300 K, without spin–orbit coupling. The plasma frequency is Drude's, unscreened. All electrons are taken to have one mean free path λ, which isn't calculated. Correlations that make electrons heavier are left out."], "caution": "Some of these results are doubtful; see the notes after them.", "values": {"plasma_frequency_eV": 0.85, "rms_fermi_velocity_1e5_m_per_s": 3.65, "resistivity_times_mean_free_path_1e-16_ohm_m2": 276, "lowest_plasma_frequency_eV": 0.56, "highest_plasma_frequency_eV": 1.12, "resistivity_times_mean_free_path_along_best_axis_1e-16_ohm_m2": 175, "resistivity_times_mean_free_path_along_worst_axis_1e-16_ohm_m2": 509}, "structure": {"origin_choice": 2, "cell": {"a": 6.054, "b": 10.616, "c": 13.436}, "sites": [["Ba", "8a", 0.125, 0.125, 0.125], ["Ir", "16g", 0.125, 0.125, 0.5048], ["Ga", "16f", 0.125, 0.4474, 0.125]], "relaxed_in": "r²SCAN", "starting_structure": "a calculated one from the Open Quantum Materials Database"}, "ground_state": {"method": "r²SCAN", "program": "dft", "energy_above_hull_meV_per_atom": 0, "magnetic_order": "none"}, "notes_on_the_results": {"notes": ["The plasma frequency is 1.12 eV along c, 0.78 along b and 0.56 along a, with a root mean square of 0.85. On their own k-mesh, these sums have 0.045 states per eV and atom at the Fermi level.", "The resistivity times λ is 175 × 10⁻¹⁶ Ω m² along c, 311 along b and 509 along a, with a harmonic mean of 276.", "In this method it has few carriers, whose number rests on a slight overlap of the bands, so these figures are only rough.", "The remaining notes are on the crystal's structure and ground state.", "The ground state's bands, in r²SCAN, touch or overlap only slightly, and that functional can close a real gap."]}, "run_times": {"this_property": ["r²SCAN single point with band energies, 18 runs (10 atoms, 240 k-points): from 11 s (bands at 77 k-points) to 59 s (bands at 1,610 k-points) on 16 vCPUs (AMD EPYC), summing to 9.3 min.", "BoltzTraP2, band interpolation and Boltzmann transport, 4 runs (10 atoms, 4 bands): from 3 s (77 irreducible k-points) to 8 s (1,144 irreducible k-points) on 4 vCPUs, summing to 18 s.", "BoltzTraP2, band interpolation and Boltzmann transport, 2 runs (10 atoms, 4 bands): 36 s (3,340 irreducible k-points) and 6.2 min (9,660 irreducible k-points) on 32 vCPUs (AMD EPYC).", "Together these used 6.1 vCPU-hours."]}}